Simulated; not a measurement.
{"step": "H2* → 2 H*", "covered_by": "C6H6*, 3 in the cell, or 1.8 a nm²", "abbreviations": {"C6H6": "benzene, C6H6"}, "face": "Mo(321)", "about": "Part of a network of reactions for the thermal atomic layer deposition of Mo on itself. The slab was cut from the crystal at rev-vdW-DF2's lattice (a = 3.149 Å), and is 8.2 Å thick, with its lowest 45% of atoms held. It has narrow (110) terraces, between close-packed steps. In rev-vdW-DF2's tests of this slab with Cl, CO and an adatom, a finer k-mesh than the energies' moved an energy of adsorption by up to 0.02 eV (0.9%), a wider cell (where the site was the same) by 0.010 eV (0.5%), and more held layers by 0.007 eV (0.4%), where the percentages are of those energies' mean size.", "method": "Plane-wave PAW DFT in our DFT code. rev-vdW-DF2 made the structures and vibrations, from starts that learned potentials proposed, and r²SCAN+rVV10, optB88-vdW and RPBE are single points on those structures. optB88-vdW is close kin to rev-vdW-DF2, so their agreement shows little. RPBE has no dispersion, so it binds large fragments too weakly, to the slab and to each other. A star marks what is adsorbed. Energies are electronic, with no zero-point energy unless they say so. PET-MAD ran with D3 dispersion. The slab is Mo99, with its lowest 45 atoms held, in a cell of 1.67 nm² by 25 Å, with a dipole correction. Its k-mesh is 2×2 shifted for structures and 2×2 shifted for energies, which are extrapolated from a Gaussian smearing of 0.2 eV. Each energy had a search for lower electronic states. rev-vdW-DF2's also tested for a magnet, and the other methods have spin only where it found one. In a bond or a structure the slab's atoms are marked (s) and the layer's (l), and z is from the slab's highest atom under the layer alone. Atoms count as bonded within 1.22 times the sum of their covalent radii plus 0.1 Å, and hollows of different stacking aren't told apart. Wavenumbers are with the slab held still, so by the reduced mass the stretch of a bond to one of its atoms is too low, by up to about half where that atom is much the lighter. The layer is held still too, so the stretch of a heavy atom's bond to one of its light atoms can be several times too low. The layer's copies are spectators, and whatever the equation names is added to them. Every structure has that same count, which stay whole on the slab but are arranged anew, and its energy is taken against the layer alone, as its own search arranged it, which needn't be the lowest way. What is added can squeeze the spectators into the rest of a small cell, which can cost more than on a wide face at this coverage. Only a metal atom that is added, bare or in a complex, may bond to spectators, and not if one of its ligands is their like. Any other bond to one counts as another species, and so as another step. Whether such a layer would form, or last at a process's temperature, isn't tested here. Each reactant and product is at its lowest found, in a cell of its own with the whole layer. But H2* was sought by landing the free molecule, so a lower form may lie behind a barrier. A path may pass through such a form, and the values still count from the given one.", "the_layer_alone_in_rev-vdW-DF2": {"copies_by_their_bonds": {"C to 1 Mo (×2); C to 2 Mo (×4)": 3}}, "search": "The learned potential PET-MAD began 18 scans and 40 guesses with the bonds half made, tried tops in 112 further arrangements of the spectators, and refined the lowest. DFT tried 3 of its lowest paths, and a lower one may exist. Moves between sites, of the spectators too, are taken to be faster than the step.", "known_errors": ["Against 15 barriers of small molecules on Ru, Rh, Ir and NiAl, derived from measurements (three are those of functionals that match molecular beams, one of them RPBE), the mean absolute error was 0.41 eV (46% of the mean size) in rev-vdW-DF2, 0.50 (55%) in r²SCAN+rVV10, 0.35 (39%) in optB88-vdW and 0.16 (18%) in RPBE. On average rev-vdW-DF2 put the 7 from the gas 0.56 eV (77%) too low, the 5 splittings on the surface 0.29 eV (31%) too low and the 3 recombinations 0.28 eV (22%) too high. In rev-vdW-DF2, 29 differences between them of over 0.2 eV (0.87 on average) were 58% off, and 86% had the right sign. So rev-vdW-DF2 missed our pass mark (0.2 eV and 25%, with differences under 50% off and 85% right in sign). RPBE met it. Trends between faces are barely tested. No measured case had a halogen, a precursor or a large ligand, or was on Mo or a silicide.", "That check is of clean faces. Among spectators only two values were checked, water's binding among O on Ru and CO's barrier to burning among O on Rh (with 0.44 of a layer, against the measured 0.5), and the mean absolute error was 0.18 eV (20% of the mean size) in rev-vdW-DF2, 0.33 (37%) in r²SCAN+rVV10, 0.18 (21%) in optB88-vdW and 0.27 (30%) in RPBE. These are too few for a pass.", "A lower arrangement may exist. A fragment that is no step's reactant has seldom had such a start.", "Of 161 random states and tops on covered faces, a search twice as long from another seed found one lower by over 0.1 eV for 29 (18%), by 1.12 eV at most, and only a higher one for 25. It found one for 1 of the 2 that had none.", "In 14 random cases with no spin in the narrower cells, VASP's r²SCAN+rVV10 gave the saddles' heights over their two ends within 0.008 eV of this program's on average (1.0% of their mean size), and 0.04 eV at worst."], "outcome": "The top is a saddle that was converged on DFT's forces, with a negative curvature along its mode. DFT relaxations from its two sides gave the structures before and after it. Those could stop at 0.05 eV/Å, so either may be a shelf and no true minimum.", "top_above_the_reactants_eV": {"covered": {"rev-vdW-DF2": 0.02, "r²SCAN+rVV10": 0.0, "optB88-vdW": 0.03, "RPBE": 0.03, "range": "0.03 eV, of values near zero (0.03 eV without RPBE)"}, "clean": {"rev-vdW-DF2": 0.04, "r²SCAN+rVV10": 0.01, "optB88-vdW": 0.05, "RPBE": 0.03}}, "top_above_the_free_molecule_eV": {"covered": {"rev-vdW-DF2": -0.31, "r²SCAN+rVV10": -0.41, "optB88-vdW": -0.24, "RPBE": -0.01, "range": "0.40 eV, 165% of their mean size (0.17 eV without RPBE)", "signs": "too near zero to tell"}, "clean": {"rev-vdW-DF2": -0.4, "r²SCAN+rVV10": -0.56, "optB88-vdW": -0.35, "RPBE": -0.24}}, "top_above_the_products_eV": {"covered": {"rev-vdW-DF2": 1.16, "r²SCAN+rVV10": 1.25, "optB88-vdW": 1.25, "RPBE": 1.21, "range": "0.09 eV, 7% of their mean size (0.09 eV without RPBE)"}, "clean": {"rev-vdW-DF2": 1.13, "r²SCAN+rVV10": 1.23, "optB88-vdW": 1.15, "RPBE": 1.13}}, "reaction_energy_eV": {"covered": {"rev-vdW-DF2": -1.14, "r²SCAN+rVV10": -1.25, "optB88-vdW": -1.22, "RPBE": -1.19, "range": "0.11 eV, 9% of their mean size (0.11 eV without RPBE)", "signs": "agree"}, "clean": {"rev-vdW-DF2": -1.09, "r²SCAN+rVV10": -1.22, "optB88-vdW": -1.1, "RPBE": -1.1}}, "rise_of_the_top_from_the_clean_face_eV": {"rev-vdW-DF2": 0.1, "r²SCAN+rVV10": 0.15, "optB88-vdW": 0.12, "RPBE": 0.23, "range": "0.13 eV, 87% of their mean size (0.05 eV without RPBE)", "signs": "agree"}, "entrance": "PET-MAD pressed the molecule through the layer onto the slab and lifted it off in several ways, and DFT relaxed only the highest point of the lowest one or two, with the height of its centre held and springs that keep its bonds from stretching far, which can raise it. A point whose layer then moved by over 0.8 Å is passed over, so the easiest way in may be lower. It lay 5.2 Å from the slab, and at -0.05 eV against the free molecule in rev-vdW-DF2. So no clear barrier over the gas was seen, but the potential may hide one further in. The layer moved by up to 0.3 Å in that relaxation, so a point further in may lie higher.", "rates": {"about": "By transition-state theory, at kT/h over the highest in free energy of the top and the two sides, with no tunnelling, diffusion or count of equivalent paths. Where two fragments meet, a constant is per site, and is to be multiplied by both coverages. The adsorbate's atoms vibrate harmonically on a rigid slab, with imaginary modes and those under 50 cm⁻¹ raised to that, which understates the entropy of what is loosely bound. They leave out the layer's own vibrations and the entropy of its arrangements.", "°C": [200, 300, 400], "forward": "In every method its free energy only falls, so it's at the theory's ceiling of kT/h, about 1e13 per s.", "backward": {"rev-vdW-DF2_zero_point_change_to_the_top_eV": -0.06, "rev-vdW-DF2_prefactor_over_the_top_at_300_°C_per_s": "1.2e+13", "log10_rate_constant_per_s": {"rev-vdW-DF2": [0.8, 3.1, 4.7], "r²SCAN+rVV10": [-0.3, 2.2, 3.9], "optB88-vdW": [0.0, 2.4, 4.1], "RPBE": [0.4, 2.7, 4.4], "range": [1.1, 0.9, 0.8], "range_without_RPBE": [1.1, 0.9, 0.8]}}, "from_the_gas": {"about": "Of an ideal gas that is trapped at every collision, and then either leaves or takes this step, on 15 sites a nm². It assumes a free way to where the path begins, which may be a ready hole in the layer, so the real chance may be orders of magnitude lower.", "collisions_per_site_and_s_at_10_Pa": [57000.0, 52000.0, 48000.0], "log10_chance_per_collision_if_the_way_in_is_free": {"rev-vdW-DF2": [0.0, -0.1, -0.1], "r²SCAN+rVV10": [0.0, 0.0, 0.0], "optB88-vdW": [-0.1, -0.2, -0.2], "RPBE": [-1.8, -1.7, -1.6], "range": [1.8, 1.7, 1.6], "range_without_RPBE": [0.1, 0.2, 0.2]}}}, "in_rev-vdW-DF2": {"apart": {"H2*": "H to 1 Mo (×2)", "H*": "H to 2 Mo"}, "along_the_path": {"before": {"eV_against_the_top_on_the_structures_mesh": -0.02, "parting_H1–H2_Å": 0.9, "bonded": "H to 1 Mo (×2)"}, "top": {"eV_against_the_top_on_the_structures_mesh": 0.0, "parting_H1–H2_Å": 1.06, "bonded": "H to 1 Mo (×2)"}, "after": {"eV_against_the_top_on_the_structures_mesh": -1.01, "parting_H1–H2_Å": 2.83, "bonded": "H to 3 Mo (×2)"}}, "at_the_top": {"bonds_to_the_slab_Å": {"H1–Mo(s)": [1.81], "H2–Mo(s)": [1.86]}, "bader_charge_e": -0.34, "bader_charges_e": {"H1": -0.2, "H2": -0.14}, "work_function_eV": {"the_layer_alone": 3.59, "with_it": 3.59}, "wavenumbers_cm-1": "651i 331 507 568 1495 1648", "to_the_nearest_spectators_Å": ["H1–H(l) 2.40", "H1–H(l) 2.45", "H2–H(l) 3.08"], "structure_Å": "H1 0.00 0.00 0.92; H2 0.78 -0.50 0.41; Mo(s) -0.24 0.47 -0.81; H(l) 1.34 1.67 2.00; H(l) -1.76 -1.40 1.89; H(l) 1.83 -2.38 2.61"}}, "notes": ["Some of the clean face's values are from a cell of another width."], "doubts": ["Some of these results are doubtful; see the notes after them."], "notes_on_the_results": {"doubts": ["On PET-MAD 7 of 56 starts of H2* broke up, so it may split where it reaches the slab, as most of those starts put it in a ready hole in the layer. Its state is only the lowest that stayed whole.", "On PET-MAD 8 of 40 starts of H2* on the clean face broke up, so it may split as it lands. Its state is only the lowest that stayed whole."]}, "run_times": ["a search for a fragment's layers with the learned potential PET-MAD (207 atoms): 6,317 s on 16 vCPUs (AMD EPYC).", "anneals by molecular dynamics, and relaxations with a learned potential, and not DFT (135 atoms): 112 s on one shared H100.", "relaxations with a learned potential, and not DFT (135 atoms): 1 s on one shared H100.", "rev-vdW-DF2 relaxation of a slab in our DFT code, 5 runs (135 atoms): 222 to 482 s each on 16 vCPUs (AMD EPYC, Intel Xeon).", "rev-vdW-DF2 single point on a slab in our DFT code, with a search for lower electronic states, 4 runs (135 to 137 atoms): 89 to 1,519 s each on 16 vCPUs (Intel Xeon).", "a search for a fragment's poses with the learned potential PET-MAD (101 atoms): 301 s on 16 vCPUs (Intel Xeon).", "a search for a step's saddles with the learned potential PET-MAD, 2 runs (101 to 137 atoms): 627 to 1,827 s each on 16 vCPUs (AMD EPYC, Intel Xeon).", "a search for a fragment's poses among spectators with the learned potential PET-MAD (137 atoms): 613 s on 16 vCPUs (Intel Xeon).", "rev-vdW-DF2 search for a saddle and its ends in our DFT code, with the learned potential PET-MAD choosing the steps (137 atoms): 1,935 s on 16 vCPUs (AMD EPYC).", "r²SCAN+rVV10 single point on a slab in our DFT code, with a search for lower electronic states, 2 runs (135 to 137 atoms): 288 to 378 s each on 16 vCPUs (AMD EPYC, Intel Xeon).", "optB88-vdW single point on a slab in our DFT code, with a search for lower electronic states, 2 runs (135 to 137 atoms): 80 to 104 s each on 16 vCPUs (AMD EPYC, Intel Xeon).", "RPBE single point on a slab in our DFT code, with a search for lower electronic states, 2 runs (135 to 137 atoms): 49 to 148 s each on 16 vCPUs (AMD EPYC, Intel Xeon).", "rev-vdW-DF2 force constants of an adsorbate by finite differences in our DFT code (137 atoms): 777 s on 16 vCPUs (Intel Xeon)."]}